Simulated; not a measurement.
{"molecule": "AlOCl2", "what": "The cross section and rate for the ionisation of dichlorooxoaluminium by electrons, with its polarisability, in the gas", "formula": "AlCl2O", "about": "Each species is calculated as one molecule in vacuum, in its lowest form found. Molecules are chosen to fill series, and some have never been made.", "series": ["The ions of MOCl2, in the gas", "The ions of AlOClₙ, in the gas"], "method": {"structure": "The lowest form found of the neutral, a doublet, from starts that the learned potential OrbMol-v2 proposed. It was relaxed in ωB97X-D3(BJ), in PySCF.", "cross_section": "The binary-encounter-Bethe (BEB) model of Kim and Rudd (Phys. Rev. A 50, 3954), a formula with no fitted constant, on the binding and kinetic energies of Hartree–Fock orbitals from PySCF 2.15.1. Those are in def2-TZVP. The level with the largest share (53%) of the orbital that ωB97X-D3(BJ)'s ion lacks is moved to ωB97M-V's vertical ionisation energy, as is any that lies above that, and the others keep Hartree–Fock's energies, which are often too deep. The rates depend strongly on those levels, so they're rougher than the peak. It's the total over all the ions that a collision gives, but leaves out excitation followed by autoionisation. Orbitals of like energies are listed together. Atoms beyond Ne have that basis uncontracted, and SBKJC core potentials, after Huo and Kim (Chem. Phys. Lett. 319, 576). Ionisation from those cores is left out.", "on_G₀W₀'s_levels": "The same sum, on ωB97X-D3(BJ)'s orbitals in that basis, with their binding energies from PySCF's G₀W₀ (density-fitted, by analytic continuation), and with no level moved. Each estimates a band of the photoelectron spectrum, without spin–orbit coupling, though beyond about 20 eV a real band often breaks up into satellites. Levels that DFT puts deeper than 40 eV only keep DFT's energies, and are marked so. A level's make-up is Löwdin's, in the free atoms' orbitals. Each spin has levels of its own, which only roughly stand for the ion's multiplets.", "dipole_and_polarisability": "ωB97M-V without its VV10 term, in PySCF, with all electrons in x2c-TZVPPall and diffuse functions. The polarisability is the electronic part alone, from the dipole in small static fields."}, "checks_against_measurements": ["On 13 measured peak cross sections of main-group molecules (etchants, CO2 and halides of Si, Ga, Ge and Sn), BEB on Hartree–Fock's levels is off by a mean of 1.54 Å² (20.6%), and it misses the limits that were set beforehand (20% in values, 50% in their differences, and 85% of those with the right sign). Its mean signed error is -9.8%, and its largest is 3.71 Å². Its differences between related molecules are 38% off, and 10 of the 11 that are clearly not zero have the right sign. On those 13, BEB on G₀W₀'s levels is off by 22.7%, and misses the limits too. On 7 more (alcohols, oxides of nitrogen and C2H2), which are too few to judge, the two are off by 12.5% and 20.6%, or 16.1% and 19.5% with a rough value for SiMe4.", "The rates, and the cross sections away from the peak, aren't checked.", "On 240 measured photoelectron bands up to 20 eV, of 50 small closed-shell molecules with no metal (matched in order), G₀W₀ is off by a mean of 0.24 eV (1.6%) and at most 1.0 eV, which passes the limit of 3% that was set beforehand. On 58 measured first bands of closed shells, many with heavy atoms, G₀W₀ is off by a mean of 0.15 eV (1.3%) and at most 0.5 eV, which passes the limit of 3% that was set beforehand. Radicals' aren't checked.", "On 16 measured polarisabilities (of hydrides, halides, three metallocenes and OsO4), ωB97M-V is off by a mean of 0.31 Å³ (3.6%), which passes the limit of 6% that was set beforehand, as do its trends. It had no case like this one, so this counts as unchecked."], "vertical_ionisation_energy_eV": {"ωB97M-V": 12.06, "PBE0-D3(BJ)": 11.62, "r²SCAN-D4": 11.32, "B2GP-PLYP-D3(BJ)": 12.21, "CCSD(T)": 12.24}, "Hartree–Fock_orbitals_[binding_eV,kinetic_eV,electrons]": [[13.2, 23.2, 4], [13.4, 36.1, 1], [13.5, 26.5, 1], [13.6, 23.6, 2], [14.2, 41.3, 1, "moved to the ionisation energy"], [14.7, 23.8, 2], [14.9, 43.5, 1], [15.3, 58.1, 1], [15.6, 35.8, 1], [16.8, 29.5, 1], [17.3, 42.3, 1], [17.9, 63.0, 1], [30.1, 14.7, 4], [32.3, 73.3, 1], [36.8, 80.2, 1], [560.7, 794.6, 2]], "BEB_cross_section_Å²": {"15 eV": 0.611, "20 eV": 2.86, "30 eV": 5.99, "50 eV": 8.66, "70 eV": 9.27, "100 eV": 9.07, "200 eV": 7.21, "500 eV": 4.23, "1000 eV": 2.56}, "its_peak": {"eV": 76, "Å²": 9.29}, "BEB_rate_coefficient_for_Maxwellian_electrons_m³_per_s": {"kT = 2 eV": {"value": 8.6e-17, "with_the_methods'_highest_and_lowest_ionisation_energies": [8.5e-17, 9.4e-17]}, "kT = 3 eV": {"value": 1.1e-15, "with_the_methods'_highest_and_lowest_ionisation_energies": [1.1e-15, 1.1e-15]}, "kT = 5 eV": {"value": 9.3e-15, "with_the_methods'_highest_and_lowest_ionisation_energies": [9.3e-15, 9.6e-15]}, "kT = 10 eV": {"value": 5.8e-14, "with_the_methods'_highest_and_lowest_ionisation_energies": [5.7e-14, 5.8e-14]}}, "on_G₀W₀'s_levels": {"G₀W₀_levels_[binding_eV,kinetic_eV,electrons,make-up]": [[12.5, 51.7, 1, "76% O 2p, 22% Cl 3p"], [12.7, 23.7, 4, "98% Cl 3p"], [12.9, 33.5, 1, "73% Cl 3p, 24% O 2p"], [13.0, 27.3, 1, "86% Cl 3p"], [13.0, 38.3, 1, "59% Cl 3p, 39% O 2p"], [13.4, 26.8, 1, "67% Cl 3p"], [13.8, 42.9, 2, "55% O 2p, 34% Cl 3p"], [14.0, 31.8, 1, "79% Cl 3p"], [14.2, 22.8, 1, "90% Cl 3p"], [14.5, 46.7, 1, "59% O 2p, 34% Cl 3p"], [15.5, 55.0, 1, "78% O 2p"], [15.9, 24.6, 1, "62% Cl 3p"], [16.1, 28.7, 1, "53% Cl 3p, 23% O 2p"], [25.8, 15.0, 4, "84% Cl 3s"], [29.0, 74.9, 1, "83% O 2s"], [31.1, 79.9, 1, "86% O 2s"], [524.4, 794.0, 2, "100% O 1s", "DFT's"]], "BEB_cross_section_Å²": {"15 eV": 0.871, "20 eV": 3.37, "30 eV": 6.76, "50 eV": 9.59, "70 eV": 10.2, "100 eV": 9.9, "200 eV": 7.82, "500 eV": 4.56, "1000 eV": 2.75}, "its_peak": {"eV": 74, "Å²": 10.2}, "BEB_rate_coefficient_for_Maxwellian_electrons_m³_per_s": {"kT = 2 eV": 1.1e-16, "kT = 3 eV": 1.3e-15, "kT = 5 eV": 1.1e-14, "kT = 10 eV": 6.5e-14}, "agreement": "Its first level, at 12.54 eV, is 4% above ωB97M-V's vertical ionisation energy. Its peak is 10% above that on Hartree–Fock's levels, and its rate at kT = 3 eV is 23% above theirs."}, "in_ωB97M-V": {"dipole_moment_D": 0.72, "mean_polarisability_Å³": 7.82}, "atoms_in_ωB97X-D3(BJ)_Å": "Al 0.000 0.000 0.000; O 0.791 1.076 1.097; Cl -0.136 -1.994 0.518; Cl -0.758 0.781 -1.754", "run_times": ["ωB97X-D3(BJ) relaxations of a neutral species, with its vibrations, and its single points in four functionals and with spin–orbit coupling, and its ions at that structure, its Hartree–Fock orbitals and its dipole in small fields, in PySCF (4 atoms): 267 s on 4 vCPUs (AMD EPYC).", "ωB97X-D3(BJ) single points of a neutral and its cation, with the neutral's Hartree–Fock orbitals and G0W0 levels, in PySCF (4 atoms): 63 s on 4 vCPUs (Intel Xeon)."]}